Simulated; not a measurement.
{"formula": "K2Y2HfTe6", "space_group": "C2/m", "property": "orbital make-up of the electronic states", "method": {"name": "r²SCAN+rVV10, with Löwdin's projections of the states", "program": "our DFT code", "known_error": "In our tests on 61 crystals, our DFT code and VASP agreed within 0.05 eV on a centre and 1 point on a share nine times in ten, but another choice of orbitals often changes a share by 10 to 60% of itself, and typically moves a centre by 0.1 eV, or by 0.3 for an early metal's d and 0.7 for a metal's p."}, "notes": ["Our DFT code projects the states on free atoms' orbitals, made orthogonal by Löwdin's method, and our own script averages over energy, so counts and shares are approximate.", "A shell's centre is the mean energy of the middle 80% of its filled states, over all its element's atoms, and its marks are the means around their 10% and 90% points. Its count includes its share of the bonds, so a formally empty shell has one too.", "Energies are from the valence-band top, and states are counted down to −17 eV. A shell may have gaps between its marks, so its centre is a mean and needn't be a level. Weight in a distant band can pull a mark far out, and the centre too.", "The shares of the highest filled and the lowest empty state are means over any states that are degenerate with them. Those within 0.3 eV can differ, since a flatter band nearby can outweigh that state.", "The rest of the states lies in shells that aren't named, such as most elements' outer s, or in no orbital, as between the atoms. Most metals' empty p shells aren't projected on, so their neighbours' counts and shares take in part of that weight.", "The d shell of Y is wide enough to take in part of the neighbours' states, so its weight in the filled states can be too high.", "These states are calculated without spin–orbit coupling, which would split Hf 5d and Te 5p.", "The remaining notes are on the crystal's structure and ground state.", "Without spin–orbit coupling, a narrow gap in r²SCAN+rVV10 of a compound of Sb, Te, Hg or Tl can be too wide as well as too narrow.", "With spin–orbit coupling a gap in r²SCAN+rVV10 is usually too narrow, so it needn't be nearer the real one than the gap without."], "values": {"filled_shells": {"K 3p": {"electrons_per_atom": 6.0, "centre_eV": -14.12, "lower_mark_eV": -14.2, "upper_mark_eV": -14.1}, "Y 4d": {"electrons_per_atom": 1.8, "centre_eV": null, "lower_mark_eV": null, "upper_mark_eV": -1.2}, "Hf 5d": {"electrons_per_atom": 2.6, "centre_eV": null, "lower_mark_eV": null, "upper_mark_eV": -1.7}, "Te 5s": {"electrons_per_atom": 1.7, "centre_eV": -10.48, "lower_mark_eV": -11.0, "upper_mark_eV": -9.5}, "Te 5p": {"electrons_per_atom": 4.7, "centre_eV": -2.04, "lower_mark_eV": -3.4, "upper_mark_eV": -0.9}}, "shares_within_0.3_eV_of_the_valence_band_top_percent": {"Te 5p": 93, "Y 4d": 3, "Hf 5d": 2, "the rest": 2}, "shares_within_0.3_eV_of_the_conduction_band_bottom_percent": {"Hf 5d": 42, "Y 4d": 37, "Te 5p": 11, "Te 5s": 1, "the rest": 9}, "shares_of_the_highest_filled_state_percent": {"Te 5p": 98, "the rest": 1}, "shares_of_the_lowest_empty_state_percent": {"Y 4d": 39, "Hf 5d": 39, "Te 5p": 11, "Te 5s": 1, "the rest": 9}}, "structure": {"cell": {"a": 7.484, "b": 12.902, "c": 8.633, "beta": 107.56}, "sites": [["K", "4g", 0, 0.1721, 0], ["Y", "4h", 0, 0.332, 0.5], ["Hf", "2c", 0, 0, 0.5], ["Te", "4i", 0.2466, 0, 0.2941], ["Te", "8j", 0.2329, 0.1568, 0.7084]], "relaxed_in": "r²SCAN+rVV10", "starting_structure": "a calculated one from the Alexandria database"}, "ground_state": {"method": "r²SCAN+rVV10", "program": "our DFT code", "energy_above_hull_meV_per_atom": 31, "magnetic_order": "none"}, "notes_on_the_results": {"notes": ["Part of Y 4d lies far down, among the s bands, which pull its lower mark down to −9.1 eV, and can pull its centre too, which comes out at −2.68 eV, so neither is given as a value.", "Part of Hf 5d lies far down, among the s bands, which pull its lower mark down to −8.0 eV, and can pull its centre too, which comes out at −2.80 eV, so neither is given as a value.", "The highest energy at which K 3p holds most of the states is −14.06 eV, and the next band begins 0.75 eV above that."]}, "run_times": {"this_property": ["Our DFT code, r²SCAN+rVV10 single point with density of states (11 atoms, 48 k-points, 567-point k-mesh for the density of states): 56 s on 16 vCPUs (Intel Xeon)."]}}